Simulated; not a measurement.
{"formula": "LaYAu", "space_group": "P4/nmm", "property": "electric field gradients and quadrupole couplings", "method": {"name": "r²SCAN", "program": "dft", "known_error": "These runs use's own PAW data, which differ from the ground state's."}, "notes": ["The gradients are for atoms at rest. Vzz is the tensor's principal value of largest size. A coupling is the size of eQVzz/h, for the isotope's tabulated quadrupole moment Q (Stone, IAEA, INDC(NDS)-0833, 2021).", "Spin–orbit coupling is left out, which can move the gradients at and beside Au. In our tests it moved some heavy elements' by next to nothing, and Bi's in Bi₂Se₃ by over half."], "caution": "Some of these results are doubtful; see the notes after them.", "values": {"sites": {"La": {"Vzz_1e21_V_per_m2": -0.23, "asymmetry": 0.0, "isotope": "139La", "quadrupole_coupling_size_MHz": 1.16, "highest_NQR_line_MHz": 0.248}, "Y": {"Vzz_1e21_V_per_m2": 1.24, "asymmetry": 0.0}, "Au": {"Vzz_1e21_V_per_m2": 13.6, "asymmetry": 0.0, "Vzz_axis": "along c (towards a neighbouring La)", "isotope": "197Au", "quadrupole_coupling_size_MHz": 180, "highest_NQR_line_MHz": 89.9}}}, "structure": {"origin_choice": 2, "cell": {"a": 4.94, "c": 7.317}, "sites": [["La", "2c", 0.25, 0.25, 0.3846], ["Y", "2a", 0.75, 0.25, 0], ["Au", "2c", 0.25, 0.25, 0.7826]], "relaxed_in": "r²SCAN", "starting_structure": "a calculated one from the Alexandria database"}, "ground_state": {"method": "r²SCAN", "program": "dft", "energy_above_hull_meV_per_atom": 22, "magnetic_order": "none"}, "notes_on_the_results": {"notes": ["By Löwdin's projections in the DFT code, Au's d orbitals hold 9.50 electrons, and dxy + dx²−y² − (dxz + dyz)/2 − dz² is +0.02, with z along the axis of Vzz. These counts move charge from anions to cations, so they compare only between sites with like neighbours, and to about 0.03 electron. A positive imbalance makes Vzz more positive, but uneven p orbitals, which aren't counted, often outweigh it.", "The gradient at Au is less sure than the known error says. Those of linear gold(I) were 11 to 38% too small, and those of square-planar gold(III) up to 1.9 mm/s off, most of all where the measured one is near zero.", "At La and Y, a coarser mesh of k-points may change the gradient by up to a quarter, or by 0.04 × 10²¹ V/m² where it is small."]}, "run_times": {"this_property": ["r²SCAN single point with electric field gradients (6 atoms, 2,268 k-points): 94 s on 4 vCPUs (Intel Xeon).", "r²SCAN single point with electric field gradients on a coarser k-mesh as a check (6 atoms, 972 k-points): 22 s on 4 vCPUs (Intel Xeon).", "r²SCAN single point (6 atoms, 490 k-points): 18 s on 4 vCPUs (AMD EPYC).", "Together these used 8.9 vCPU-minutes."]}}